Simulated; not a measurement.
{"subject": "A step of wet etching: the Ge–H bond of Ge(SiH₃)₂(OH)–H, attacked in water by peracetic acid, as an oxidant, with 3 further water molecules", "context": "The cluster is a free molecule that stands for one site of SiGe, with no lattice to hold it. The etchant is met in mixtures of HF, H₂O₂ and acetic acid. Clusters and etchants are crossed systematically, so this needn't be a workable etch, and one step's rate isn't a film's etch rate.", "cluster_smiles": "[OH][Ge:1]([SiH3])([SiH3])[H:2]", "etchant_smiles": "[OH:3][O:4]C(C)=O", "numbered_atoms": "1 is the centre, 2 leaves it, and 3 or an atom like it attacks, and parts from 4. Protons on N, O, S and halogens are free to move, so the names are of the starting forms.", "total_charge": 0, "method": {"search": "A learned potential (OrbMol-v2), with a correction for the solvent that we fitted to DFT, searched at random for the complexes, intermediates and saddles, with protons passing directly or by way of the other molecules. It kept only paths on which the named etchant breaks the named bond, though a water may bind the centre too, and which leave the cluster's other bonds whole. So an attack by another of the molecules, on another bond or on a capping group may be faster. Most of that search ran on a quicker network that we taught to copy the potential, which then refined the lowest. All structures are closed shells, so no path by way of radicals, or of the solid's own electrons and holes, was searched.", "structures_and_vibrations": "B3LYP-D4 in PySCF, in a C-PCM continuum of water with SMD's radii (but at least 2 Å for metals), then converged the lowest candidates, followed each saddle downhill to both its ends by relaxations in short steps, and gave the vibrations, by differences of its forces. Its basis is def2-SVP on H to F, and def2-TZVP on heavier atoms without the main groups' f functions, with diffuse functions on N, chalcogens and halogens. Every structure, vibration and energy here is from DFT or beyond. ", "energies": "Final energies are single points by PySCF, in the def2-TZVPD basis with density fitting, in SMD's continuum of water at 25 °C, with SMD18's radii for Br and I and at least 2 Å for each metal. Elements past Kr have def2's scalar-relativistic core potentials, and there is no other relativity, no spin–orbit coupling and no counterpoise correction. The second continuum is C-PCM, with 1.2 times the van der Waals radii (1.32 Å for H, and at least 2.4 Å for metals) and no surface tensions. The values in a vacuum are on the same structures. There most ions with two or more negative charges don't bind their last electrons, which only the basis holds in. CCSD(T) is a composite estimate of its basis limit in a vacuum, with ωB97M-V's solvation energy added: Hartree–Fock in quadruple zeta, MP2's correlation extrapolated from triple and quadruple zeta (both by PySCF), and Psi4's DLPNO-CCSD(T) less its local MP2 in triple zeta, with its normal cut-offs, but for a tight one on pairs and looser ones on triples. The bases are jun-cc-pV(n+d)Z for H, B to F and Al to Cl, cc-pwCVnZ for the d block, and aug-cc-pwCVnZ less its highest diffuse shell for the heavier p block, with core potentials from Cu on. The d block's outer cores and the heavier p block's d shells are correlated, and other cores are frozen. On 14 small reactions of ours, the local approximation was 0.014 eV (0.6% of their mean size) from canonical CCSD(T) on average, and at most 0.04 eV (3%), and bound every complex a little too weakly.", "charges_and_bond_orders": "Charges, Wiberg's bond orders (both in intrinsic atomic orbitals) and frontier levels are ωB97M-V's in SMD. Atoms are numbered by their lines in that point's own structure, and angles are in degrees.", "free_energies": "A free energy adds to each method's energy the zero-point and thermal terms of a rigid rotor and harmonic oscillator, with Grimme's free-rotor entropy for soft modes, at 1 mol/L. Each state is the lowest arrangement that was found for it, with no symmetry number or entropy of conformers, so values are for one bond. Changes of conformer and of hydrogen bonds, the moves of protons away from an intermediate's centre or within the reactants' and products' complexes, and a metal's uptake of water are all taken to be fast.", "barriers_and_rates": "The barrier is the largest rise in free energy along the path, from the separate reactants, their complex, or any intermediate that is reached before that rise's top. B3LYP-D4, with estimated thermal terms, judges which minima off the path are so reached. But where such a minimum seemed deep enough to raise the barrier, and its way in lay within about 30 kJ/mol of that top, ωB97M-V at 25 °C settles it for all methods. Every method's barrier is along the path that is lowest by ωB97M-V, which needn't be its own lowest. Rates are Eyring's, with no tunnelling or recrossing. The continuum is that of pure water at 25 °C at every temperature, which is a rough stand-in for a hot or concentrated bath, and its own entropy is counted in the energy. Bringing molecules together costs a gas's entropy here, so a barrier from the separate reactants probably grows too fast with temperature, by roughly 15 kJ/mol in 100 K, and these rates give no reliable activation energy."}, "known_errors": "These calculations missed their check against measurements, in every method. On 31 measured rates of molecules in water, ωB97M-V's barriers are 13 kJ/mol (17%) off on average, which is over a hundredfold in rate. It orders 49 of 53 clearly different pairs of molecules' rates rightly, but its differences are about as far off as the measured ones are large. Against 19 etch rates of Si, Ge and their compounds, each taken as one site's barrier, it's 27 kJ/mol (30%) off, and orders only 16 of 21 clear pairs rightly, so it doesn't predict selectivities. Its 22 activation energies are 30 kJ/mol (51%) too low on average. No molecule tested an oxidation, fluoride's attack on Si, or any bond of Si or Ge but Si–O, and nothing tested HfO₂, ZrO₂, a low-k film or any III–V compound but AlN. For bonds of Ge, ωB97M-V rightly makes SiGe slower than Si in TMAH, but with a barrier 40 kJ/mol (46%) too high. That of Ge in H₂O₂ is 57 (83%) too high, which wrongly makes it slower than Si there, though it really etches far faster. In our oxidations by peroxides, ωB97M-V is on average 14 kJ/mol (about 12% of the barrier) above CCSD(T) at 100 highest saddles whose O–O is over 1.7 Å, by up to 49, but on average level with it at 292 shorter ones. So a barrier with a long O–O is probably too high, and its choice between two mechanisms with unlike O–O lengths is unreliable. The products' complex is the lowest oxidised form that was found, which may lie further steps beyond the last saddle. In our own tests, three new searches in place of the one, with an earlier and less thorough way of following them up, moved 102 barriers by 4 kJ/mol (6%) on average, 13 of them by over 10, and by at most 26. Converging and vibrating the structures again in a triple-zeta basis on every atom moved 21 smaller cases' barriers by 1.2 kJ/mol (1.4%) on average, and by at most 4. The forces leave out the grid's response. Adding it, on a finer grid, moved 34 structures' free energies by 0.3 kJ/mol on average (0.4% of a typical barrier), and by at most 3.", "separate_reactants": {"about": "The zero of every level is the cluster alone at 1 mol/L, and the etchant together with its waters at 1 mol/L, each in the continuum.", "cluster": {"centre": "Ge2", "centre's_charge": 0.5, "centre's_neighbours": [{"atoms": "Ge2–H6", "group": "H, which leaves", "length_ang": 1.542, "bond_order": 0.95, "charge": -0.08}, {"atoms": "Ge2–O1", "group": "OH", "length_ang": 1.845, "bond_order": 0.73, "charge": -0.89, "hydrogen_bonds_accepted": 0, "angle_from_the_leaving_atom": 101}, {"atoms": "Ge2–Si3", "group": "SiH₃", "length_ang": 2.402, "bond_order": 0.96, "charge": 0.42, "angle_from_the_leaving_atom": 112}, {"atoms": "Ge2–Si4", "group": "SiH₃", "length_ang": 2.402, "bond_order": 0.96, "charge": 0.42, "angle_from_the_leaving_atom": 112}], "highest_filled_eV": -9.269, "lowest_empty_eV": 0.856}, "etchant_with_its_waters": {"molecules": "C₂H₄O₃ + 3 H₂O", "highest_filled_eV": -11.032}}, "mechanism": "oxidation in one step", "lowest_path_found": [{"point": "the reactants' complex", "molecules": "C₂H₄O₃ + GeSi₂H₈O + 3 H₂O", "free_energy_at_25_C_kJ_per_mol": {"ωB97M-V": 20.5, "PBE0-D3(BJ)": 19.5, "r²SCAN-D4": 20.1, "LC-ωPBE-D3(BJ)": 20.7, "ωB97M-V in C-PCM": 25.8}, "energy_without_thermal_terms_by_ωB97M-V_kJ_per_mol": -38.7, "centre": "Ge2", "centre's_charge": 0.48, "centre's_neighbours": [{"atoms": "Ge2–H5", "group": "H, which leaves", "length_ang": 1.545, "bond_order": 0.95, "charge": -0.07}, {"atoms": "Ge2–O1", "group": "OH", "length_ang": 1.852, "bond_order": 0.7, "charge": -0.8, "hydrogen_bonds_accepted": 2, "angle_from_the_leaving_atom": 105}, {"atoms": "Ge2–Si3", "group": "SiH₃", "length_ang": 2.405, "bond_order": 0.97, "charge": 0.43, "angle_from_the_leaving_atom": 112}, {"atoms": "Ge2–Si4", "group": "SiH₃", "length_ang": 2.398, "bond_order": 0.97, "charge": 0.42, "angle_from_the_leaving_atom": 112}]}, {"point": "saddle 1", "what": "Between the two ends of its descents, Ge2–O6 forms, H5–O6 forms, Ge2–H5 breaks, O6–O7 breaks, H21 moves from O6 to O11 and H25 moves from O11 to O7.", "unstable_mode_per_cm": "788i", "that_mode_mostly_changes": ["H5–O6", "Ge2–H5"], "free_energy_at_25_C_kJ_per_mol": {"ωB97M-V": 126.6, "PBE0-D3(BJ)": 94.9, "r²SCAN-D4": 60.5, "LC-ωPBE-D3(BJ)": 147.4, "ωB97M-V in C-PCM": 132.0}, "energy_without_thermal_terms_by_ωB97M-V_kJ_per_mol": 78.7, "centre": "Ge2", "centre's_charge": 0.54, "centre's_neighbours": [{"atoms": "Ge2–H5", "group": "H, which leaves", "length_ang": 1.636, "bond_order": 0.66, "charge": 0.01}, {"atoms": "Ge2–O1", "group": "OH", "length_ang": 1.842, "bond_order": 0.73, "charge": -0.84, "hydrogen_bonds_accepted": 1, "angle_from_the_leaving_atom": 99}, {"atoms": "Ge2–Si3", "group": "SiH₃", "length_ang": 2.406, "bond_order": 0.95, "charge": 0.44, "angle_from_the_leaving_atom": 111}, {"atoms": "Ge2–Si4", "group": "SiH₃", "length_ang": 2.407, "bond_order": 0.95, "charge": 0.45, "angle_from_the_leaving_atom": 106}, {"atoms": "Ge2–O6", "group": "OH(O)", "length_ang": 2.997, "bond_order": 0.11, "charge": -0.43, "hydrogen_bonds_accepted": 0, "angle_from_the_leaving_atom": 7}], "other_changing_bonds": [{"atoms": "H5–O6", "length_ang": 1.388, "bond_order": 0.26}, {"atoms": "O6–O7", "length_ang": 1.733, "bond_order": 0.64}, {"atoms": "O6–H21", "length_ang": 1.02, "bond_order": 0.67}]}, {"point": "the products' complex", "molecules": "GeSi₂H₈O₂ + C₂H₄O₂ + 3 H₂O", "free_energy_at_25_C_kJ_per_mol": {"ωB97M-V": -364.6, "PBE0-D3(BJ)": -364.5, "r²SCAN-D4": -359.8, "LC-ωPBE-D3(BJ)": -368.2, "ωB97M-V in C-PCM": -364.1}, "energy_without_thermal_terms_by_ωB97M-V_kJ_per_mol": -425.8, "centre": "Ge2", "centre's_charge": 0.83, "centre's_neighbours": [{"atoms": "Ge2–H5", "group": "H(O), which leaves", "length_ang": 2.872, "bond_order": 0, "charge": 0.38}, {"atoms": "Ge2–O1", "group": "OH", "length_ang": 1.83, "bond_order": 0.73, "charge": -0.85, "hydrogen_bonds_accepted": 1}, {"atoms": "Ge2–Si3", "group": "SiH₃", "length_ang": 2.405, "bond_order": 0.95, "charge": 0.43}, {"atoms": "Ge2–Si4", "group": "SiH₃", "length_ang": 2.403, "bond_order": 0.94, "charge": 0.43}, {"atoms": "Ge2–O6", "group": "OH", "length_ang": 1.83, "bond_order": 0.73, "charge": -0.84, "hydrogen_bonds_accepted": 0}]}], "barrier": {"at_25_C_kJ_per_mol": {"ωB97M-V": 126.6, "PBE0-D3(BJ)": 94.9, "r²SCAN-D4": 60.5, "LC-ωPBE-D3(BJ)": 147.4, "ωB97M-V in C-PCM": 132.0}, "range_over_the_methods_kJ_per_mol": 86.9, "that_range_as_percent_of_ωB97M-V's_barrier": 69, "by_ωB97M-V_it_runs": "from the separate reactants to saddle 1", "its_parts_by_ωB97M-V_kJ_per_mol": {"energy_in_a_vacuum": 81.3, "the_continuum": -2.6, "zero_point_energy": -2.8, "thermal_enthalpy": 1.5, "minus_T_times_entropy": 49.2}, "the_same_rise_by_the_structures'_B3LYP-D4_kJ_per_mol": 81.3}, "rates": [{"celsius": 25, "barrier_by_ωB97M-V_kJ_per_mol": 126.6, "log10_of_the_rate_per_second_with_1_mol_per_L_of_etchant": {"ωB97M-V": -9.4, "PBE0-D3(BJ)": -3.8, "r²SCAN-D4": 2.2, "LC-ωPBE-D3(BJ)": -13.0, "ωB97M-V in C-PCM": -10.3}, "log10_of_the_dilute_rate_constant_from_the_separate_reactants_by_ωB97M-V_L_per_mol_s": -9.4}, {"celsius": 80, "barrier_by_ωB97M-V_kJ_per_mol": 136.3, "log10_of_the_rate_per_second_with_1_mol_per_L_of_etchant": {"ωB97M-V": -7.3, "PBE0-D3(BJ)": -2.6, "r²SCAN-D4": 2.5, "LC-ωPBE-D3(BJ)": -10.4, "ωB97M-V in C-PCM": -8.1}}], "net_reaction": {"about": "That bond's reaction with the neutral reagent, between separate molecules in the continuum with no explicit water, each at 1 mol/L but for water, which is pure. The path's own products may differ from these, as by taking up water. Against eight measured equilibria, ωB97M-V's net reactions are 28 kJ/mol (109%) too favourable for the four in which HF replaces a borate's OH, and 6 (47%) off on average for the rest.", "smiles": "CC(=O)OO + [OH][GeH]([SiH3])[SiH3] >> CC(=O)O + [OH][Ge]([OH])([SiH3])[SiH3]", "free_energy_at_25_C_kJ_per_mol": {"ωB97M-V": -376.1, "PBE0-D3(BJ)": -367.6, "r²SCAN-D4": -363.1, "LC-ωPBE-D3(BJ)": -377.2, "CCSD(T)": -383.3, "ωB97M-V in C-PCM": -369.6}, "energy_without_thermal_terms_by_ωB97M-V_kJ_per_mol": -383.8}, "starts_in_the_search": 7947, "doubts": ["Some of these results are doubtful; see the notes after them."], "series": ["Ge–H, with OH or SiH₃ on the centre, in which what changes is the number of SiH₃ groups on the centre", "M(OH)–H with two M′H₃ groups, in which what changes is the elements M and M′", "Ge(SiH₃)₂(OH)–H with each etchant"], "structures_ang": {"the separate cluster": ["O -0.062 -1.923 1.148", "Ge 0.509 -0.267 0.570", "Si -1.205 1.333 1.089", "Si 1.058 -0.444 -1.761", "H -0.868 -2.200 0.685", "H 1.766 -0.060 1.440", "H -2.443 0.994 0.341", "H -0.759 2.695 0.695", "H -1.500 1.316 2.546", "H -0.163 -0.792 -2.533", "H 1.589 0.853 -2.253", "H 2.079 -1.503 -1.968"], "the reactants' complex": ["O 1.052 -0.294 -0.545", "Ge 1.108 -1.417 0.926", "Si 1.694 -0.068 2.829", "Si -1.076 -2.404 1.007", "H 2.209 -2.445 0.588", "O 0.323 2.165 -0.195", "O -0.428 1.929 0.998", "C -1.748 1.712 0.777", "C -2.470 1.588 2.083", "O -2.243 1.658 -0.329", "O 0.683 0.230 -4.229", "O -1.115 -0.286 -2.205", "O 2.788 -0.466 -2.594", "H 0.681 1.231 -0.380", "H 2.534 -0.874 3.753", "H 0.476 0.371 3.553", "H 2.464 1.120 2.380", "H -1.182 -3.246 2.226", "H -1.313 -3.245 -0.194", "H -2.100 -1.332 1.065", "H 1.785 -0.430 -1.205", "H -2.811 2.594 2.379", "H -1.812 1.196 2.870", "H -3.347 0.942 1.949", "H 0.699 1.172 -4.460", "H -0.048 0.138 -3.569", "H -0.352 -0.388 -1.587", "H -1.615 0.447 -1.803", "H 3.074 -1.362 -2.828", "H 2.091 -0.233 -3.259"], "saddle 1": ["O -0.507 2.109 -1.537", "Ge 1.127 1.260 -1.533", "Si 2.566 2.263 0.114", "Si 1.801 1.015 -3.830", "H 0.652 -0.230 -1.052", "O 0.119 -1.300 -0.344", "O -0.523 -2.715 0.423", "C -1.819 -2.643 0.578", "C -2.398 -3.913 1.168", "O -2.524 -1.677 0.290", "O 1.167 -0.501 1.925", "O -2.187 1.097 0.426", "O -0.640 1.378 2.634", "H -0.430 3.065 -1.384", "H 3.156 3.495 -0.468", "H 1.767 2.607 1.313", "H 3.643 1.303 0.453", "H 0.685 0.396 -4.587", "H 3.005 0.151 -3.893", "H 2.108 2.357 -4.387", "H 0.545 -0.993 0.530", "H -2.935 -3.648 2.091", "H -3.127 -4.319 0.449", "H -1.630 -4.665 1.383", "H 1.127 -1.217 2.577", "H 0.530 0.190 2.254", "H -2.215 0.124 0.300", "H -1.619 1.439 -0.302", "H -0.215 2.247 2.576", "H -1.231 1.326 1.835"], "the products' complex": ["O 0.399 0.404 -1.481", "Ge 1.319 -0.735 -0.383", "Si 3.323 0.435 0.246", "Si 1.304 -2.921 -1.381", "H -1.301 -1.205 0.695", "O 0.204 -0.933 1.055", "O -2.280 -1.475 0.578", "C -2.792 -1.166 -0.596", "C -4.221 -1.599 -0.759", "O -2.162 -0.587 -1.481", "O 0.354 3.420 1.688", "O 0.536 0.994 2.897", "O 0.522 3.056 -1.001", "H -0.538 0.093 -1.529", "H 4.230 0.488 -0.927", "H 2.977 1.808 0.684", "H 3.973 -0.309 1.352", "H -0.108 -3.342 -1.555", "H 2.011 -3.878 -0.494", "H 1.981 -2.867 -2.700", "H 0.421 3.310 0.703", "H -4.271 -2.698 -0.705", "H -4.827 -1.203 0.070", "H -4.622 -1.256 -1.720", "H 1.089 4.006 1.926", "H 0.312 -0.211 1.735", "H 1.418 0.926 3.292", "H 0.512 1.890 2.467", "H -0.210 3.470 -1.481", "H 0.446 2.084 -1.193"]}, "notes_on_the_results": {"doubts": ["The structures' own method gives a barrier 45 kJ/mol lower, so ωB97M-V's own saddle may lie elsewhere."]}, "run_times": ["search by a learned potential (OrbMol-v2) plus a model of solvation (30 atoms): 851 s on 32 vCPUs (AMD EPYC).", "convergence of saddles, with the descents to their ends, by B3LYP-D4 in C-PCM water, in PySCF (30 atoms): 1,000 s on 16 vCPUs (AMD EPYC).", "relaxation of the lowest candidates by B3LYP-D4 in C-PCM water, in PySCF, 2 runs (30 atoms): 630 to 671 s each on 16 vCPUs (AMD EPYC, Intel Xeon).", "vibrations by B3LYP-D4 in C-PCM water, in PySCF, 3 runs (30 atoms): 616 to 907 s each on 32 vCPUs (AMD EPYC, Intel Xeon).", "search by a learned potential (OrbMol-v2) plus a model of solvation, 3 runs (12 to 18 atoms): 15 to 634 s each on 16 vCPUs (AMD EPYC).", "relaxation of the lowest candidates by B3LYP-D4 in C-PCM water, in PySCF, 5 runs (8 to 18 atoms): 30 to 246 s each on 4 vCPUs (AMD EPYC).", "vibrations by B3LYP-D4 in C-PCM water, in PySCF, 3 runs (8 to 12 atoms): 50 to 249 s each on 4 vCPUs (AMD EPYC).", "vibrations by B3LYP-D4 in C-PCM water, in PySCF, 2 runs (13 to 18 atoms): 110 to 214 s each on 16 vCPUs (AMD EPYC, Intel Xeon).", "search by a learned potential (OrbMol-v2) plus a model of solvation, 2 runs (8 to 9 atoms): 22 to 279 s each on 4 vCPUs (AMD EPYC).", "def2-TZVPD single points in PySCF, in four functionals in SMD water, and in ωB97M-V also in C-PCM and a vacuum, 3 runs (30 atoms): 741 to 864 s each on 8 vCPUs (AMD EPYC, Intel Xeon).", "def2-TZVPD single points in PySCF, in four functionals in SMD water, and in ωB97M-V also in C-PCM and a vacuum, 5 runs (8 to 18 atoms): 44 to 325 s each on 4 vCPUs (AMD EPYC)."]}